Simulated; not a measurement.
{"formula": "LaY5N6", "space_group": "C2/m", "property": "spin–orbit splittings at the band edges", "method": {"name": "r²SCAN with spin–orbit coupling", "program": "dft", "known_error": "In our tests on 11 semiconductors with no atom heavier than tellurium, r²SCAN's split-off energies were typically 5% under the measured ones (in Carrier and Wei, arXiv:cond-mat/0403409), while its gaps are usually too narrow, and its spin splittings have had only one test against measurement (Sakano et al., arXiv:1205.3005)."}, "notes": ["The bands, and so the gap, were made self-consistent with spin–orbit coupling, with no atom moved.", "The crystal has an inversion, which with time reversal keeps every level twofold, so no band's spins are split.", "Coordinates of k are in the reciprocal axes of the conventional cell."], "structure": {"cell": {"a": 6.088, "b": 10.545, "c": 6.08, "beta": 109.48}, "sites": [["La", "2a", 0, 0, 0], ["Y", "2d", 0, 0.5, 0.5], ["Y", "4g", 0, 0.3336, 0], ["Y", "4h", 0, 0.1687, 0.5], ["N", "4i", 0.2591, 0, 0.7449], ["N", "8j", 0.243, 0.328, 0.7453]], "relaxed_in": "r²SCAN", "starting_structure": "a calculated one from the Alexandria database"}, "values": {"r²SCAN_gap_without_the_coupling_eV": 0.59, "r²SCAN_gap_with_the_coupling_eV": 0.58, "valence_top_at": "Γ", "conduction_bottom_at": "zone-boundary point k = (0, 1, 0)", "valence_split_off_energy_eV": 0.063, "valence_spin_splitting_meV": 0, "valence_spin_splitting_coefficient_α_eV_Å": 0, "conduction_spin_splitting_meV": 0, "conduction_spin_splitting_coefficient_α_eV_Å": 0}, "ground_state": {"method": "r²SCAN", "program": "dft", "energy_above_hull_meV_per_atom": 35, "magnetic_order": "none"}, "notes_on_the_results": {"notes": ["Without the coupling, the valence edge at Γ has three levels within 16 meV. With it, the second pair of levels there lies 13 meV lower than the first, and the third 71 meV lower. That fits one threefold level which the crystal field has split, with a split-off energy of 63 meV, though the levels' orbitals weren't examined.", "Without the coupling, the conduction edge isn't a threefold level that lies clear of the other bands, so it gets no split-off energy.", "The remaining notes are on the crystal's structure and ground state.", "At its size, the gap in r²SCAN is typically 20 to 40% too narrow, by our tests, and can be under half the real one."]}, "run_times": {"this_property": ["r²SCAN+SOC single point with band energies (12 atoms, 100 k-points, with a search for the band edges over many further k-points): 16 s on 16 vCPUs (AMD EPYC)."]}}